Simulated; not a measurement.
{"fragment": "cyclo[CCH2CH2CHCHCH2CH2CH]", "formula": "C8H11", "face": "Rh(100)", "about": "Part of a network of reactions for the thermal atomic layer deposition of Rh on itself. The slab was cut from the crystal at rev-vdW-DF2's lattice (a = 3.811 Å), and is 7.6 Å thick, with its lowest 60% of atoms held. In rev-vdW-DF2 its surface energy is 14% above that of the lowest face that was tried, (111). In rev-vdW-DF2's tests of this slab with Cl, CO and an adatom, a finer k-mesh than the energies' moved an energy of adsorption by up to 0.01 eV (0.6%), a wider cell (where the site was the same) by 0.007 eV (0.4%), and more held layers by 0.02 eV (1.1%), where the percentages are of those energies' mean size.", "method": "Plane-wave PAW DFT. rev-vdW-DF2 made the structures and vibrations, from starts that learned potentials proposed, and r²SCAN+rVV10, optB88-vdW and RPBE are single points on those structures. optB88-vdW is close kin to rev-vdW-DF2, so their agreement shows little, and RPBE has no dispersion, so it binds large fragments too weakly. A star marks what is adsorbed. Each fragment is alone in its cell on a clean face, where a film that grows is crowded and rough. Energies are electronic, with no zero-point energy unless they say so. The slab is Rh80, with its lowest 48 atoms held, in a cell of 1.16 nm² by 25 Å, with a dipole correction. Its k-mesh is 2×2 shifted for structures and 3×3 for energies, which are extrapolated from a Gaussian smearing of 0.2 eV. Each energy had a search for lower electronic states. rev-vdW-DF2's also tested for a magnet, and the other methods have spin only where it found one. Free molecules and solids were relaxed in rev-vdW-DF2 too, in cells and meshes of their own, and each method has one cutoff for them and the slab. Atoms count as bonded within 1.22 times the sum of their covalent radii plus 0.1 Å, and hollows of different stacking aren't told apart. Wavenumbers are with the slab held still, so by the reduced mass the stretch of a bond to one of its atoms is too low, by up to about half where that atom is much the lighter.", "search": "The learned potential PET-MAD relaxed 112 starts, which were made by docking it at random sites. It then tried 96 changes to the lowest. Another learned potential relaxed 144 more starts. DFT relaxed 5 of the proposed structures.", "known_errors": ["Against 9 binding energies of H, O and small molecules on Ru, Rh and Ir, derived from measurements, the mean absolute error was 0.33 eV (29% of the mean size) in rev-vdW-DF2, 0.49 (43%) in r²SCAN+rVV10, 0.33 (29%) in optB88-vdW and 0.29 (25%) in RPBE. In rev-vdW-DF2, all of them were too strong. RPBE's error is mostly that of NH₃ and two alkanes, which it binds too weakly or not at all. In rev-vdW-DF2, 7 differences between them of over 0.2 eV (0.61 on average) were 25% off, and 100% had the right sign. So rev-vdW-DF2 missed our pass mark (0.2 eV and 25%, with differences under 50% off and 85% right in sign). Trends between faces are barely tested. No measured case had a halogen, a precursor or a large ligand, or was on Mo or a compound.", "A random 75 early fragments were searched again, about three times as hard and from another seed. In rev-vdW-DF2 that found a state over 0.1 eV lower (3% of a mean formation energy) in 6 of them, by at most 0.8 eV. The larger ones among them had had about 50 to 65 starts on PET-MAD, where later ones have 112."], "first_starts_that_became_something_else_on_PET-MAD": {"cyclo[CCH2CH2CHCCH2CH2CH]* + H*": 8, "cyclo[CCCH2CH2CHCHCH2CH2]* + H*": 5, "[CH]1[CH2][CH2][CH]2[CH][CH2][CH2][C]12*": 3, "cyclo[CCH2CH2CCHCH2CH2CH]* + H*": 2}, "formation_energy_eV": {"reaction": "8 CH4(g) → cyclo[CCH2CH2CHCHCH2CH2CH]* + 10.5 H2(g)", "rev-vdW-DF2": 5.98, "r²SCAN+rVV10": 6.51, "optB88-vdW": 6.09, "RPBE": 9.19, "range": "3.21 eV, 46% of their mean size (0.53 eV without RPBE)", "signs": "agree"}, "in_rev-vdW-DF2": {"bonded": "C to 2 Rh (×3); H to 1 Rh; C to 1 Rh", "bonds_to_the_slab_Å": {"C1–Rh(s)": [2.0, 2.06], "C2–Rh(s)": [2.12, 2.49], "C10–Rh(s)": [2.17, 2.47], "H11–Rh(s)": [1.94], "C12–Rh(s)": [2.17]}, "own_bonds_Å": {"C1–C2": 1.47, "C2–H3": 1.15, "C2–C4": 1.54, "C4–C7": 1.55, "C7–C10": 1.52, "C10–H11": 1.14, "C10–C12": 1.43, "C12–C14": 1.52, "C1–C17": 1.52, "C14–C17": 1.54}, "bader_charge_e": -0.31, "bader_charges_e": {"C1": -0.19, "C2": -0.15, "C4": 0.05, "C7": 0.04, "C10": -0.14, "C12": -0.08, "C14": 0.05, "C17": 0.03}, "work_function_eV": {"clean": 5.37, "with_it": 4.31}, "d_band_centre_of_the_bonded_atoms_when_clean_eV": -1.7, "largest_move_of_a_slab_atom_Å": 0.39, "wavenumbers_cm-1": "83 98 127 164 204 222 243 278 328 347 419 453 484 549 628 668 746 771 801 836 847 857 898 939 957 981 1012 1035 1086 1112 1121 1148 1172 1190 1198 1235 1246 1268 1295 1298 1314 1375 1394 1404 1422 1436 2349 2450 2808 2871 2885 2903 2913 2921 2935 2972 2988", "poses_and_their_eV_above_it_on_the_structures_mesh": [["C to 2 Rh (×3); H to 1 Rh; C to 1 Rh", 0.0], ["C to 2 Rh (×2); C to 1 Rh (×3); H to 1 Rh", 0.05], ["C to 2 Rh (×4); H to 1 Rh (×2)", 0.08], ["C to 2 Rh (×3); H to 1 Rh; C to 1 Rh", 0.13], ["C to 2 Rh; C to 1 Rh (×3); H to 1 Rh (×2)", 0.42]], "structure_Å": "C1 0.00 0.00 1.56; C2 -1.39 -0.44 1.75; H3 -2.11 0.45 1.91; C4 -1.59 -1.38 2.95; H5 -2.66 -1.55 3.11; H6 -1.22 -0.86 3.86; C7 -0.89 -2.75 2.81; H8 -1.60 -3.44 2.30; H9 -0.75 -3.18 3.83; C10 0.43 -2.86 2.07; H11 0.70 -3.96 1.95; C12 1.59 -2.05 2.29; H13 2.55 -2.57 2.18; C14 1.60 -0.91 3.29; H15 1.12 -1.26 4.23; H16 2.64 -0.66 3.54; C17 0.87 0.35 2.76; H18 0.27 0.85 3.54; H19 1.64 1.08 2.44; Rh(s) 0.70 -1.53 0.38; Rh(s) 0.57 1.17 0.04; Rh(s) -2.06 -1.49 0.04; Rh(s) -2.14 1.22 0.04; Rh(s) 0.61 -4.26 0.04"}, "run_times": ["a search for a fragment's poses with the learned potential PET-MAD (99 atoms): 1,165 s on 16 vCPUs (Intel Xeon).", "relaxations with a learned potential, and not DFT (99 atoms): 16 s on one shared H100.", "rev-vdW-DF2 relaxation of a slab, 6 runs (80 to 99 atoms): 67 to 297 s each on 16 vCPUs (AMD EPYC, Intel Xeon).", "rev-vdW-DF2 single point on a slab, with a search for lower electronic states, 4 runs (80 to 99 atoms): 36 to 706 s each on 16 vCPUs (AMD EPYC, Intel Xeon).", "r²SCAN+rVV10 single point on a slab, with a search for lower electronic states, 2 runs (80 to 99 atoms): 157 to 483 s each on 16 vCPUs (AMD EPYC, Intel Xeon).", "optB88-vdW single point on a slab, with a search for lower electronic states, 2 runs (80 to 99 atoms): 129 to 193 s each on 16 vCPUs (Intel Xeon).", "RPBE single point on a slab, with a search for lower electronic states, 2 runs (80 to 99 atoms): 61 to 153 s each on 16 vCPUs (AMD EPYC, Intel Xeon).", "rev-vdW-DF2 force constants of an adsorbate by finite differences in the DFT code, 4 runs (99 atoms): 692 to 2,029 s each on 16 vCPUs (AMD EPYC, Intel Xeon)."]}